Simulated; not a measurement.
{"formula": "Ta7Fe6", "space_group": "R-3m", "property": "magnetic moments under pressure", "method": {"name": "r²SCAN, from cells of slightly less and more volume with the shape and atoms relaxed, at 0 K", "program": "dft", "known_error": "In our tests of r²SCAN on three strongly magnetic metals, the net moment's fall with pressure was within 12% of the measured one in two of them, but three times too small in YFe₂, and in 29 crystals whose d ln m/d ln V was 1 or more, another meta-GGA found no magnetic order in half, and typically differed by a factor of two in the rest."}, "notes": ["The values leave out spin–orbit coupling.", "The remaining notes are on the crystal's structure and ground state.", "r²SCAN can give a metal moments that are too large, or that the real one lacks, and can choose the wrong order."], "values": {"log_moment_slope_with_log_volume": 1.52, "hydrostatic_bulk_modulus_GPa": 201}, "structure": {"cell": {"a": 4.928, "c": 27.499}, "sites": [["Ta", "3a", 0, 0, 0], ["Ta", "6c", 0, 0, 0.1667], ["Ta", "6c", 0, 0, 0.3491], ["Ta", "6c", 0, 0, 0.4526], ["Fe", "18h", 0.1642, 0.8358, 0.7443]], "relaxed_in": "r²SCAN", "starting_structure": "a calculated one from the Materials Project"}, "ground_state": {"method": "r²SCAN", "program": "dft", "energy_above_hull_meV_per_atom": 0, "magnetic_order": "antiferromagnetic"}, "notes_on_the_results": {"notes": ["With 2% less and more volume (steps of 0.02 in ln V), and the shape and atoms relaxed, in the same magnetic order, the pressure changes by +4.18 and −3.87 GPa, which is a bulk modulus of 201 GPa. Each 1% of volume changes a by 0.32% and c by 0.36%.", "The integral of the spin density's size, which is 1.26 μB per atom, changes by −3.14% when squeezed and by +2.95% when stretched, so d ln m/d ln V is 1.52."]}, "run_times": {"this_property": ["r²SCAN relaxation in a fixed cell, 5 runs (13 atoms, 500 k-points, spin-polarised): from 29 s (1 step) to 62 s (4 steps) on 16 vCPUs (AMD EPYC), summing to 3.7 min."]}}